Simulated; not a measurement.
{"formula": "InHfTe2", "space_group": "R3m", "property": "Bader charges", "method": {"name": "r²SCAN+rVV10, with Bader's analysis of the density", "program": "our DFT code", "known_error": "In our tests on over 100 crystals, our DFT code's and VASP's mean charges of an element differed by 0.01 e in the median, and by about 0.3 e at most, in perchlorates, where our DFT code's match a calculation with all the electrons."}, "notes": ["A Bader charge is not an oxidation state: in a salt it's usually smaller, and in an alloy it also counts how the atoms share the space.", "Our own script averages the atoms' charges, and gives any maximum of the density on a bond between two like atoms of a non-metal or metalloid to those atoms.", "Electrons between the atoms, as in an electride, count as an atom's unless the density has a maximum there.", "The values leave out spin–orbit coupling."], "structure": {"cell": {"a": 3.913, "c": 26.401}, "sites": [["In", "3a", 0, 0, 0], ["Hf", "3a", 0, 0, 0.1629], ["Te", "3a", 0, 0, 0.5637], ["Te", "3a", 0, 0, 0.7614]], "relaxed_in": "r²SCAN+rVV10", "starting_structure": "a calculated one from the Alexandria database"}, "values": {"mean_charges_e": {"In": 0.4, "Hf": 1.69, "Te": -1.05}, "mean_basin_volumes_Å3": {"In": 30.4, "Hf": 15.2, "Te": 35.5}}, "ground_state": {"method": "r²SCAN+rVV10", "program": "our DFT code", "energy_above_hull_meV_per_atom": 109, "magnetic_order": "none"}, "run_times": {"this_property": ["Our DFT code, r²SCAN+rVV10 single point with Bader charges (4 atoms, 2,646 k-points): 20 s on 16 vCPUs (Intel Xeon)."]}}